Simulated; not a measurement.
{"formula": "Cu2In2TeS3", "space_group": "C2", "property": "point defect", "of": {"defect": "Cu vacancy"}, "method": {"name": "HSE06 supercell at one k-point, with the atoms held where r²SCAN left them after a search in PBEsol, and corrected for its size", "program": "VASP 6.6.1, with our DFT code for the band gap and the permittivities, and pydefect 0.10.1 for the correction"}, "notes": ["A shallow level's depth isn't the hybrid's own, since the model takes its mass and permittivity from the study in r²SCAN.", "The remaining notes are on the crystal's structure and ground state.", "r²SCAN puts Cu's and Ag's filled d levels too high, so such a compound's gap is typically 0.6 to 1.1 eV too narrow, and can close."], "caution": "Some of these results are doubtful; see the notes after them.", "structure": {"cell": {"a": 12.778, "b": 5.715, "c": 5.678, "beta": 116.22}, "sites": [["Cu", "4c", 0.1382, 0, 0.415], ["In", "4c", 0.1297, 0.4597, 0.8648], ["Te", "2a", 0, 0.7695, 0], ["S", "2b", 0, 0.1974, 0.5], ["S", "4c", 0.2498, 0.7282, 0.7255]], "relaxed_in": "r²SCAN", "starting_structure": "a calculated one from the Open Quantum Materials Database"}, "values": {"host_band_gap_eV": 1.04, "stable_charges": [0, -1], "transition_levels": [{"charges": "0/-1", "above_valence_band_eV": 0.04, "below_conduction_band_eV": 1.0, "kind": "shallow acceptor"}]}, "ground_state": {"method": "r²SCAN", "program": "our DFT code", "energy_above_hull_meV_per_atom": 29, "magnetic_order": "none"}, "notes_on_the_results": {"notes": ["Charges from +1 to −1 were calculated, in a supercell of 48 atoms whose images lie 10.7 Å apart. There, at one mean-value k-point, away from Γ, VASP relaxed six defect structures with PBEsol, and then, with r²SCAN, the best at each charge that the defect held. A relaxation stops, often at its first step in the second functional, once it is predicted to gain under 4 meV more in the first or 8 meV in the second, and that gain is counted. One that runs out of steps may have up to 50 meV left. The size correction (after Kumagai and Oba) uses a static permittivity of 11.4 to 12.5 by axis, from our DFT code's perturbation theory with r²SCAN. That functional gives this crystal a direct gap of only 0.34 eV, so the permittivity is a rough one, from a coarse k-mesh that avoids the points of high symmetry.", "VASP then ran HSE06 on two of the defect's structures and on the perfect cell, with the atoms held. Those are the states that were stable in r²SCAN or might become so, and the hybrid hasn't tested any other charge. The valence-band top is the perfect cell's highest level, moved by r²SCAN's step from its k-point to the true top, and the gap of 1.0 eV is HSE06's by our DFT code. These values leave out spin–orbit coupling, which narrows the ground state's gap by 0.02 eV.", "As the Fermi level rises through the gap, the defect's charge goes from 0 to −1. (0/−1) is shallow: no deeper state of its hole was found, and a hydrogen-like model with a calculated band mass of 0.48 free-electron masses binds it by roughly 0.045 eV. No positive state was found to be stable in the gap.", "Counting from the valence-band top, the study from r²SCAN's energies, in the same gap, has (0/−1) shallow, about 0.045 eV from the valence-band top by a hydrogen-like model.", "At a charge of −1, its 3 nearest S (at first 2.32 Å away) move about 0.05 Å outwards, and its nearest Te (at first 2.59 Å away) moves about 0.2 Å inwards.", "In HSE06 some of the charge is in a band at a charge of 0, so that state is left out.", "These further numbers aren't settled. A state at a charge of 0 isn't counted, since some of the charge is in a band. If it is counted, then by HSE06's own states, at 0 and −1, (0/−1) lies 0.14 eV above the valence-band top. The energy of so spread a hole depends on the cell. At its one k-point, the perfect crystal's highest filled level lies 0.08 eV below the valence-band top, and the hole gains up to 0.12 eV by exchange with itself."], "on_the_method": {"known_error": "This sort of defect wasn't checked systematically, but donors' levels deeper than 0.1 eV were 0.3 eV from measured ones on average, and anion vacancies' 0.5 eV."}}, "run_times": {"this_property": ["Our DFT code, r²SCAN single point (8 atoms, 48 k-points): 7 s on 4 vCPUs (Intel Xeon 6975P-C).", "Our DFT code, HSE06 single point (8 atoms, 75 k-points): 71 s on 16 vCPUs (AMD EPYC).", "Our DFT code, r²SCAN single point with band energies (8 atoms, 5×5×5 k-mesh, bands at 4 k-points): 12 s on 4 vCPUs (AMD EPYC).", "Our DFT code, r²SCAN DFPT permittivity and Born charges with their ground state (8 atoms, 48 k-points): 5.6 min on 4 vCPUs (Intel Xeon 6975P-C).", "Our DFT code, r²SCAN DFPT Γ-point phonons with their ground state (8 atoms, 48 k-points): 58 min on 4 vCPUs (Intel Xeon 6975P-C).", "pydefect, finite-size charge corrections, 6 runs: 2 to 3 s each on 4 vCPUs, summing to 14 s.", "Its runs, timed or not, include those on the perfect crystal, and the semilocal search for the defect's structures."]}}